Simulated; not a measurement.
{"formula": "Y2PdSn", "space_group": "Amm2", "property": "Bader charges", "method": {"name": "r²SCAN, with Bader's analysis of the density", "program": "our DFT code", "known_error": "In our tests on over 100 crystals, our DFT code's and VASP's mean charges of an element differed by 0.01 e in the median, and by about 0.3 e at most, in perchlorates, where our DFT code's match a calculation with all the electrons."}, "notes": ["Sites are numbered by element in the order of the structure's list, and are given only where an element's atoms differ by 0.05 e or more.", "A Bader charge is not an oxidation state: in a salt it's usually smaller, and in an alloy it also counts how the atoms share the space.", "Our own script averages the atoms' charges, and gives any maximum of the density on a bond between two like atoms of a non-metal or metalloid to those atoms.", "Electrons between the atoms, as in an electride, count as an atom's unless the density has a maximum there.", "The values leave out spin–orbit coupling."], "values": {"mean_charges_e": {"Y": 1.64, "Pd": -1.71, "Sn": -1.57}, "charges_of_unlike_sites_e": {"Y1": 1.62, "Y2": 1.67}, "mean_basin_volumes_Å3": {"Y": 17.3, "Pd": 31.7, "Sn": 34.5}}, "structure": {"cell": {"a": 4.458, "b": 4.024, "c": 11.222}, "sites": [["Y", "2a", 0, 0, 0], ["Y", "2b", 0.5, 0, 0.2843], ["Pd", "2a", 0, 0, 0.7289], ["Sn", "2b", 0.5, 0, 0.5655]], "relaxed_in": "r²SCAN", "starting_structure": "a calculated one from the Open Quantum Materials Database"}, "ground_state": {"method": "r²SCAN", "program": "our DFT code", "energy_above_hull_meV_per_atom": 60, "magnetic_order": "none"}, "notes_on_the_results": {"notes": ["The remaining notes are on the crystal's structure and ground state.", "Another structure of this formula, one from Alexandria in space group P2_1/m, lies 43 meV per atom below the crystal."]}, "run_times": {"this_property": ["Our DFT code, r²SCAN single point with Bader charges (4 atoms, 2,112 k-points): 56 s on 4 vCPUs (Intel Xeon)."]}}